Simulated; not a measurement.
{"material": "amorphous Ni₆₃Ir₂₈P₉", "nominal_atomic_percent": {"Ir": 28.0, "Ni": 63.0, "P": 9.0}, "how_its_cells_were_made": "The learned potential PET-MAD-S 1.6 cooled 6 melts of about 100 atoms (starting temperature 1800 to 2200 K) at 20 to 24 K/ps, with its pressure corrected to DFT's, to 45% of their starting temperature, and then to 300 K in a few ps. VASP, in r²SCAN at one k-point, without spin, then relaxed each glass's atoms and volume at 0 K. So fast a quench leaves more disorder than a real glass has, and the composition may really crystallise or unmix.", "cell": "Number 2 of 6. One cell's values scatter about the glass's.", "atoms_in_the_cell": {"Ir": 29, "Ni": 65, "P": 9}, "structure": {"method": "A learned potential's quench, relaxed in r²SCAN by VASP.", "cubic_cell_side_angstrom": 10.691, "positions_angstrom": {"Ir": [[8.9, 8.3, 8.1], [10.21, 4.17, 9.32], [7.36, 3.24, 5.65], [0.63, 8.44, 4.23], [9.31, 9.44, 5.7], [2.51, 4.07, 4.64], [10.35, 7.09, 6.3], [7.71, 7.31, 5.84], [2.02, 6.51, 5.36], [0.1, 0.35, 4.29], [0.52, 2.73, 3.49], [9.18, 9.43, 2.97], [7.0, 5.42, 4.26], [6.43, 4.83, 9.01], [9.87, 2.74, 5.71], [4.8, 7.61, 2.34], [1.73, 10.09, 2.43], [5.47, 3.13, 7.38], [1.4, 0.67, 9.04], [1.86, 4.07, 1.81], [4.99, 10.25, 3.64], [1.92, 7.47, 9.98], [4.4, 6.13, 4.53], [5.06, 1.64, 1.59], [3.57, 5.82, 0.51], [7.93, 5.01, 1.57], [8.41, 0.93, 6.87], [9.59, 1.16, 2.09], [0.75, 4.63, 6.78]], "Ni": [[3.19, 8.41, 4.08], [1.98, 8.97, 6.24], [5.88, 5.64, 6.61], [4.27, 4.1, 2.73], [3.07, 9.34, 8.39], [10.43, 2.16, 7.99], [8.56, 7.52, 1.47], [2.64, 0.04, 4.67], [5.72, 2.29, 9.78], [2.87, 1.88, 3.12], [2.43, 6.18, 2.93], [6.61, 3.01, 3.17], [1.24, 1.57, 1.32], [0.64, 8.91, 8.34], [5.03, 3.79, 5.02], [3.82, 1.92, 5.9], [0.25, 7.79, 1.86], [4.02, 10.0, 1.47], [6.14, 1.04, 5.51], [7.25, 9.88, 4.48], [7.1, 7.86, 3.26], [5.64, 4.14, 0.67], [7.69, 2.41, 1.03], [8.45, 5.81, 7.73], [2.56, 8.03, 1.55], [5.54, 8.24, 4.99], [10.1, 1.78, 10.38], [6.12, 0.81, 7.87], [4.34, 8.18, 10.37], [1.99, 5.12, 9.07], [8.32, 1.39, 4.26], [8.92, 3.71, 3.55], [8.28, 3.4, 7.89], [2.18, 2.91, 7.84], [6.87, 9.47, 6.8], [2.09, 7.01, 7.67], [8.54, 9.98, 0.52], [4.2, 7.58, 6.79], [6.15, 6.6, 0.2], [3.97, 3.86, 9.3], [6.47, 7.36, 8.41], [0.15, 10.31, 0.52], [0.27, 0.14, 6.8], [3.86, 1.33, 8.31], [1.49, 2.02, 5.71], [7.12, 9.8, 9.2], [3.46, 4.83, 6.89], [7.18, 0.33, 2.39], [7.98, 1.49, 9.38], [4.28, 6.26, 8.8], [0.56, 5.73, 0.38], [3.18, 1.3, 10.65], [1.58, 3.05, 10.17], [8.65, 6.1, 10.08], [0.3, 5.19, 4.05], [4.42, 10.09, 6.33], [10.68, 6.49, 8.69], [9.26, 6.91, 3.85], [9.64, 10.51, 8.93], [10.14, 8.19, 10.34], [9.11, 5.07, 5.65], [6.34, 9.06, 1.03], [10.13, 3.62, 1.28], [4.89, 10.49, 9.93], [2.32, 9.76, 10.63]], "P": [[8.13, 3.82, 10.18], [6.69, 0.54, 0.23], [5.19, 9.1, 8.2], [5.81, 5.6, 2.31], [10.05, 5.74, 2.17], [7.74, 8.03, 10.24], [3.62, 3.28, 0.66], [2.47, 0.38, 6.93], [4.88, 1.85, 3.92]]}}, "density": {"method": "The volume that VASP's r²SCAN gave after the learned potential's quench.", "known_error": "Against 31 measured amorphous metals it was 3% high on average, and its root-mean-square error in a change was 9%.", "g_per_cm3": 13.1}, "resistivity": {"method": "Calculated by the Kubo–Greenwood formula, in r²SCAN without spin, by our plane-wave PAW DFT code, at 500 eV on a shifted 3×3×3 mesh. The formula's delta function is broadened to a half-width of 0.1 eV at 1/e of its height. The conductivity is averaged over the axes. The structure is VASP's relaxed one, with no thermal motion, so the temperature enters only by the Fermi function. Spin–orbit coupling, localisation beyond the cell, and a real sample's impurities, voids and surfaces are left out.", "known_error": "It narrowly missed our bar on 93 measured amorphous metals with under 40% of Mn, Fe and Co. It was about 10% low on average, and the root-mean-square error of the logarithm was 26% (32% among films), against 53% for one constant. By a split made afterwards, the 71 that are based on transition metals give 21% against 28%, with 83% of clearly different pairs in the right order, where our bar is 85%. All ten that measure over 300 µΩ cm came out at 0.4 to 0.7 of that. Only one of the 93 held nitrogen, and none was a boride or phosphide of an early transition metal.", "at_300_k_microohm_cm": 101.0, "at_other_broadenings_microohm_cm": {"0.05 eV": 99.3, "0.2 eV": 99.0, "0.4 eV": 96.9}, "notes_on_the_results": {"cautions": ["Among the checked alloys that were calculated at 100 to 200 µΩ cm, one constant did as well as this method (22%), so a small difference from another such alloy may not be real."]}}, "density_of_states": {"method": "Our sums over the same levels, in r²SCAN without spin, by our plane-wave PAW DFT code, each broadened by exp(−x²/s²) with s = 0.15 eV, and counting both spins.", "known_error": "It wasn't checked against measurements. A measured Sommerfeld coefficient is larger than the bare one, by the electrons' coupling to vibrations and spins.", "at_the_fermi_level_per_ev_and_atom": 1.3}, "run_times": ["r²SCAN ground state and Kubo–Greenwood sums in our DFT code (103 atoms): 246 s on 16 vCPUs (AMD EPYC)."]}